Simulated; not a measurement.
{"formula": "La6YAg5", "space_group": "Cmmm", "property": "relaxed structure and formation energy", "method": {"name": "r²SCAN", "program": "dft", "known_error": "On alloys and other crystals with few anions or none in our tests, it missed measured formation enthalpies by 0.05 eV per atom and volumes by 1.5% on average. Its competing phases and elements may have used any of our builds. Put on one zero, their energies agreed within 0.13 meV per atom in nine of ten, but about one magnetic run in fifty ended in another state."}, "notes": ["A learned potential took the relaxation's first steps, and DFT finished it. No distortion of lower symmetry was looked for, except any that an order of spins or orbitals brings, so the crystal may be unstable against one.", "The hull is built from a list of measured and predicted phases of these elements, in the same method. Most of those were relaxed by a learned potential and then loosely by DFT, which in a few left the potential's cell as it was.", "In our tests the cohesive energies of 22 transition metals missed by 0.4 eV per atom on average, and a compound carries its elements' errors in proportion.", "The states at the Fermi level are averaged over about 0.1 eV.", "A label such as La1 counts that element's sites, in the structure's order.", "The formation energy is relative to double hcp La, hcp Y (ferromagnetic in r²SCAN, unlike the real metal; the moments lower that metal by about 40 meV per Y atom) and fcc Ag.", "Our list of phases has no other structure of this formula, so none was compared."], "values": {"formation_energy_eV_per_atom": -0.164, "energy_above_hull_meV_per_atom": 70, "cohesive_energy_eV_per_atom": 3.67, "band_gap_eV": 0.0, "states_at_fermi_level_per_eV_per_atom": 0.78, "unenhanced_sommerfeld_coefficient_mJ_per_K2_per_mol_of_atoms": 1.85, "density_g_per_cm3": 7.04, "volume_Å3_per_atom": 28.72, "magnetic_order": "none", "dimensions_of_bonding": 3, "is_polar": false, "nearest_neighbours_Å": {"La–Ag": 3.18, "La–Y": 3.44}, "neighbours": {"La1": "6 Ag (4 at 3.18 and 2 at 3.28 Å), 5 La (1 at 3.43 and 4 at 4.00 Å) and 2 Y at 3.44 Å", "La2": "7 Ag at 3.24 to 3.58 Å, 1 Y at 3.52 Å and 6 La at 3.59 to 4.00 Å", "Y": "8 La (4 at 3.44 and 4 at 3.52 Å) and 6 Ag (4 at 3.54 and 2 at 3.87 Å)", "Ag1": "8 La (4 at 3.18 and 4 at 3.56 Å), 4 Ag at 3.87 Å and 2 Y at 3.87 Å", "Ag2": "8 La (2 at 3.18, 4 at 3.34 and 2 at 3.58 Å) and 2 Y at 3.54 Å", "Ag3": "8 La (2 at 3.24, 2 at 3.28 and 4 at 3.33 Å)"}, "shortest_distances_of_other_pairs_Å": {"Ag–Ag": 3.82}, "lowest_mixture_of_other_formulas": [{"formula": "La2Ag", "space_group": "Pnma", "share_of_atoms": 0.5, "formation_energy_eV_per_atom": -0.181, "structure_is_by_analogy": true}, {"formula": "LaAg", "space_group": "Pnma", "share_of_atoms": 0.333, "formation_energy_eV_per_atom": -0.268, "structure_is_by_analogy": true}, {"formula": "YAg", "space_group": "Pm-3m", "share_of_atoms": 0.167, "formation_energy_eV_per_atom": -0.323, "structure_is_from": "the Materials Project"}], "energy_above_that_mixture_meV_per_atom": 70}, "structure": {"cell": {"a": 5.344, "b": 16.645, "c": 7.748}, "sites": [["La", "4k", 0, 0, 0.2786], ["La", "8n", 0, 0.322, 0.2452], ["Y", "2b", 0.5, 0, 0], ["Ag", "2c", 0.5, 0, 0.5], ["Ag", "4i", 0, 0.14, 0], ["Ag", "4j", 0, 0.1678, 0.5]], "relaxed_in": "r²SCAN", "before_relaxation": {"source": "a calculated one from the Alexandria database", "space_group": "Cmmm", "cell": {"a": 5.41, "b": 16.578, "c": 7.743}, "sites": [["La", "4k", 0, 0, 0.2742], ["La", "8n", 0, 0.3236, 0.2466], ["Y", "2b", 0.5, 0, 0], ["Ag", "2c", 0.5, 0, 0.5], ["Ag", "4i", 0, 0.1444, 0], ["Ag", "4j", 0, 0.1673, 0.5]]}}, "notes_on_the_results": {"notes": ["No lower state came from starting with parallel spins."]}, "run_times": {"relaxation_and_ground_state": ["The learned potential PET-MAD, first guess at the structure, which DFT may not use (12 atoms): 15 s on 4 vCPUs (AMD EPYC).", "r²SCAN single point, 2 runs (12 atoms): 21 s (24 k-points, spin-polarised) and 23 s (120 k-points, light settings) on 4 vCPUs (Intel Xeon).", "r²SCAN single point, 3 runs (12 atoms): from 9 s (120 k-points, spin-polarised, light settings) to 19 s (270 k-points) on 16 vCPUs, summing to 39 s.", "r²SCAN relaxation (12 atoms, 144 k-points, 5 steps): 13 s on 16 vCPUs (AMD EPYC).", "r²SCAN single point with band energies (12 atoms, 144 k-points, bands at 116 k-points): 20 s on 16 vCPUs (AMD EPYC).", "Together these used 23 vCPU-minutes."]}}